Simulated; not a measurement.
{"material": "amorphous Si₈₂Ta₁₂Y₆ oxynitride with 25% N", "family": "silicate, aluminate and oxynitride glasses", "design": {"Al": 0, "Mg": 0, "Sr": 0, "La": 0, "Y": 6, "Sc": 0, "Ta": 12, "Ti": 0, "nitrogen": 25}, "nominal_atomic_percent": {"Si": 29.24, "Ta": 4.28, "Y": 2.14, "O": 48.26, "N": 16.09}, "method": "A learned potential (a NEP fitted to r²SCAN) cooled 16 melts of about 400 atoms from 4095 K at 7 K/ps in LAMMPS. Anions were kept from pairing in the melts, and any percentage of N in the name is of the anions. The densities and neighbours are the potential's, at 300 K, over the 16 that stayed amorphous. The mean coordination counts the anions around a cation, which lie within 2.1 Å of Si, 2.6 Å of Ta and 3 Å of Y, or 0.1 Å more for nitrogen. The neighbours are counted in the same way. The rest are means over small cells, which the potential quenched faster. r²SCAN in the DFT code relaxed the atoms without spin, in a cell whose volume the potential had set, and HSE06 was run on the result. A gap lies between a cell's highest filled and lowest empty levels at Γ, so tail and defect states count. The formation energy is from the elements' crystals and O₂ and N₂ molecules, with no correction. The quench is many orders of magnitude faster than any real melt's, and the glass has no hydrogen or pores, so a deposited film may be denser or lighter. This composition may crystallise, unmix or lose nitrogen when it is really melted.", "check_against_measurements": {"summary": "This method's density was compared with 56 measurements on bulk silicate, aluminate and oxynitride glasses, of which 23 were new after the potential's last refit. It was 4% low on average and 11% low at worst, in the only glass with Ta, and a change between two glasses was off by 3.7% (root mean square). Only one glass had Ti, and every one with nitrogen also had Mg, Sr, Sc, Y or La. The number density is the same quantity over the known mean mass, so it has the same errors. No deposited film was compared, and nor was any gap, formation energy or coordination number.", "properties": {"density": {"bar": "met", "least_change_taken_as_resolved": "8%"}, "number density": {"bar": "met", "least_change_taken_as_resolved": "8%"}}}, "density_g_per_cm3": {"mean": 3.329, "standard_error": 0.012}, "atoms_per_nm3": {"mean": 72.023, "standard_error": 0.251}, "mean_coordination": {"mean": 4.228, "standard_error": 0.009}, "formation_energy_ev_per_atom": {"mean": -2.383, "standard_error": 0.009}, "r2scan_gap_ev": {"mean": 2.685, "standard_error": 0.29}, "hse06_gap_ev": {"mean": 3.664, "standard_error": 0.289}, "each_glass_density_g_per_cm3": [3.368, 3.381, 3.304, 3.34, 3.327, 3.383, 3.302, 3.337, 3.255, 3.405, 3.314, 3.31, 3.328, 3.28, 3.242, 3.397], "neighbours": {"Si": {"O": {"number": 2.764, "distance_angstrom": 1.635}, "N": {"number": 1.238, "distance_angstrom": 1.729}}, "Ta": {"O": {"number": 3.004, "distance_angstrom": 1.97}, "N": {"number": 1.923, "distance_angstrom": 2.023}}, "Y": {"O": {"number": 4.504, "distance_angstrom": 2.377}, "N": {"number": 1.409, "distance_angstrom": 2.414}}}, "small_cells": {"asked": 6, "relaxed": 6, "with_hse06": 6, "whose_relaxation_ended_early": 0, "with_crystalline_order": 0}, "run_times": ["a learned potential's quench at 7 K/ps in LAMMPS, 4 melts to a run, 4 runs (398 to 401 atoms): 4,101 to 5,139 s each on 4 vCPUs (AMD EPYC).", "a learned potential's quench of 6 small cells in LAMMPS (81 atoms): 330 s on 4 vCPUs (AMD EPYC).", "r²SCAN relaxation, 6 runs (79 to 81 atoms): 27 to 188 s each on 16 vCPUs (AMD EPYC, Intel Xeon).", "r²SCAN single point, 6 runs (79 to 81 atoms): 6 to 13 s each on 16 vCPUs (AMD EPYC, Intel Xeon).", "HSE06 single point, 6 runs (79 to 81 atoms): 12 to 26 s each on 16 vCPUs (AMD EPYC)."]}